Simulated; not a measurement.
{"formula": "Pd4CuSb2", "space_group": "P4/mmm", "property": "orbital make-up of the electronic states", "method": {"name": "r²SCAN, with Löwdin's projections of the states", "program": "our DFT code", "known_error": "In our tests on 61 crystals, our DFT code and VASP agreed within 0.05 eV on a centre and 1 point on a share nine times in ten, but another choice of orbitals often changes a share by 10 to 60% of itself, and typically moves a centre by 0.1 eV, or by 0.3 for an early metal's d and 0.7 for a metal's p."}, "notes": ["Our DFT code projects the states on free atoms' orbitals, made orthogonal by Löwdin's method, and our own script averages over energy, so counts and shares are approximate.", "A shell's centre is the mean energy of the middle 80% of its filled states, over all its element's atoms, and its marks are the means around their 10% and 90% points. Its count includes its share of the bonds, so a formally empty shell has one too.", "Energies are from the Fermi level, and states are counted down to −12 eV, or −17 for Sb 5s and Sb 5p. A shell may have gaps between its marks, so its centre is a mean and needn't be a level. Weight in a distant band can pull a mark far out, and the centre too.", "Densities of states are of both spins, and are converged to about 5%, except beside narrow peaks and in dips. Those at the Fermi level are averaged over about 0.1 eV, so beside a steep edge they take in its tail.", "The rest of the states lies in shells that aren't named, such as most elements' outer s, or in no orbital, as between the atoms. Most metals' empty p shells aren't projected on, so their neighbours' counts and shares take in part of that weight.", "These states are calculated without spin–orbit coupling, which would split Sb 5p."], "structure": {"cell": {"a": 4.439, "c": 6.167}, "sites": [["Pd", "4i", 0, 0.5, 0.2486], ["Cu", "1a", 0, 0, 0], ["Sb", "1b", 0, 0, 0.5], ["Sb", "1c", 0.5, 0.5, 0]], "relaxed_in": "r²SCAN", "starting_structure": "a calculated one from the Alexandria database"}, "values": {"filled_shells": {"Pd 4d": {"electrons_per_atom": 9.4, "centre_eV": -3.33, "lower_mark_eV": -5.3, "upper_mark_eV": -1.6}, "Cu 3d": {"electrons_per_atom": 9.8, "centre_eV": -2.7, "lower_mark_eV": -4.2, "upper_mark_eV": -1.8}, "Sb 5s": {"electrons_per_atom": 1.6, "centre_eV": -10.45, "lower_mark_eV": -11.5, "upper_mark_eV": -3.9}, "Sb 5p": {"electrons_per_atom": 3.4, "centre_eV": -4.34, "lower_mark_eV": -6.5, "upper_mark_eV": -0.6}}, "states_at_the_fermi_level_per_eV_per_atom": 0.45, "mean_states_per_eV_per_atom_in_ranges_from_the_fermi_level": {"−1.5 to 0 eV": 0.46, "−0.3 to 0 eV": 0.47, "0 to 0.3 eV": 0.44, "0 to 1.5 eV": 0.35}, "shares_at_the_fermi_level_percent": {"Pd 4d": 41, "Sb 5p": 36, "Sb 5s": 6, "Cu 3d": 4, "the rest": 14}, "states_at_the_fermi_level_per_eV_per_atom_of_its_element": {"Pd 4d": 0.33, "Cu 3d": 0.13, "Sb 5s": 0.088, "Sb 5p": 0.57}}, "ground_state": {"method": "r²SCAN", "program": "our DFT code", "energy_above_hull_meV_per_atom": 59, "magnetic_order": "none"}, "notes_on_the_results": {"notes": ["Within 1.5 eV of the Fermi level the density of states, per eV and atom and averaged over about 0.1 eV, is highest (0.71) at −0.75 eV. It stays above half of that from −1.08 to +0.88 eV. Within 1.5 eV of the Fermi level it is lowest (0.24) at −1.30 eV."]}, "run_times": {"this_property": ["Our DFT code, r²SCAN single point with density of states (7 atoms, 384 k-points, 2,475-point k-mesh for the density of states): 44 s on 4 vCPUs (AMD EPYC)."]}}